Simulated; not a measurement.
{"formula": "C5H5AgN2O2", "space_group": "P2_1/c", "property": "Bader charges", "method": {"name": "r²SCAN+rVV10, with Bader's analysis of the density", "program": "our DFT code", "known_error": "In our tests on over 100 crystals, our DFT code's and VASP's mean charges of an element differed by 0.01 e in the median, and by about 0.3 e at most, in perchlorates, where our DFT code's match a calculation with all the electrons."}, "notes": ["Sites are numbered by element in the order of the structure's list, and are given only where an element's atoms differ by 0.05 e or more.", "A Bader charge is not an oxidation state: in a salt it's usually smaller, and in an alloy it also counts how the atoms share the space.", "Our own script averages the atoms' charges, and gives any maximum of the density on a bond between two like atoms of a non-metal or metalloid to those atoms.", "The remaining notes are on the crystal's structure and ground state.", "r²SCAN+rVV10 puts Cu's and Ag's filled d levels too high, so such a compound's gap is typically 0.6 to 1.1 eV too narrow, and can close."], "structure": {"cell": {"a": 8.818, "b": 12.943, "c": 5.13, "beta": 105.57}, "sites": [["Ag", "4e", 0.2286, 0.1875, 0.312], ["C", "4e", 0.0097, 0.1281, 0.8155], ["C", "4e", 0.1296, 0.5947, 0.9143], ["C", "4e", 0.339, 0.5707, 0.6673], ["C", "4e", 0.4048, 0.6582, 0.0484], ["C", "4e", 0.4948, 0.5969, 0.7277], ["O", "4e", 0.012, 0.6601, 0.4652], ["O", "4e", 0.1415, 0.1193, 0.7667], ["N", "4e", 0.2839, 0.6105, 0.8722], ["N", "4e", 0.4654, 0.1515, 0.5337], ["H", "4e", 0.1158, 0.5124, 0.9535], ["H", "4e", 0.1237, 0.6366, 0.0959], ["H", "4e", 0.2631, 0.5279, 0.503], ["H", "4e", 0.394, 0.694, 0.232], ["H", "4e", 0.4194, 0.0831, 0.8834]], "relaxed_in": "r²SCAN+rVV10", "starting_structure": "a measured one from the Crystallography Open Database"}, "values": {"mean_charges_e": {"Ag": 0.63, "C": 0.78, "O": -1.25, "N": -1.32, "H": 0.12}, "charges_of_unlike_sites_e": {"C1": 1.74, "C2": 0.32, "C3": 0.35, "C4": 1.06, "C5": 0.42, "N1": -1.35, "N2": -1.29}, "mean_basin_volumes_Å3": {"Ag": 20.1, "C": 8.2, "O": 15.2, "N": 11.9, "H": 5.1}}, "ground_state": {"method": "r²SCAN+rVV10", "program": "our DFT code", "energy_above_hull_meV_per_atom": 234, "magnetic_order": "none"}, "notes_on_the_results": {"notes": ["The remaining notes are on the crystal's structure and ground state.", "Its volume ends 6% smaller than in the measured structure from which it began. The calculation leaves out thermal and zero-point expansion."]}, "run_times": {"this_property": ["Our DFT code, r²SCAN+rVV10 single point with Bader charges (60 atoms, 80 k-points): 39 s on 16 vCPUs (AMD EPYC)."]}}